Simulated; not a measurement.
{"formula": "ZrMn11B", "space_group": "P1", "property": "plasma frequency and Fermi velocity", "method": {"name": "r²SCAN", "program": "The DFT code and BoltzTraP2 26.3.1", "known_error": "In our tests on 28 metals, its plasma frequencies missed the measured ones by 13% in the median and were mostly too high, most of all in the magnets Fe and FeSn, at 1.7 and 2.6 times the measured."}, "notes": ["BoltzTraP2 interpolated the bands from 868 irreducible k-points. The sums over the Fermi surface are at 300 K, without spin–orbit coupling. The plasma frequency is Drude's, unscreened. All electrons are taken to have one mean free path λ, which isn't calculated. Correlations that make electrons heavier are left out.", "These are the figures of the magnetic order that is given, and can change much with that order.", "The remaining notes are on the crystal's structure and ground state.", "r²SCAN can give a metal moments that are too large, or that the real one lacks, and can choose the wrong order.", "r²SCAN's large moments on Mn made several metals' volumes over 5% too large in our tests."], "caution": "The crystal's structure or ground state is in some doubt; see the notes after the results.", "structure": {"cell": {"a": 4.857, "b": 6.411, "c": 6.605, "alpha": 84.44, "beta": 68.72, "gamma": 71.42}, "sites": [["Zr", "1a", 0, 0, 0], ["Mn", "1a", 0.0211, 0.3697, 0.6631], ["Mn", "1a", 0.0213, 0.9973, 0.5163], ["Mn", "1a", 0.03, 0.4978, 0.0215], ["Mn", "1a", 0.3281, 0.2029, 0.2101], ["Mn", "1a", 0.3548, 0.6352, 0.6476], ["Mn", "1a", 0.4976, 0.0004, 0.5248], ["Mn", "1a", 0.5051, 0.7609, 0.2151], ["Mn", "1a", 0.5471, 0.2334, 0.7895], ["Mn", "1a", 0.6721, 0.3408, 0.3541], ["Mn", "1a", 0.6962, 0.7722, 0.8089], ["Mn", "1a", 0.9998, 0.6517, 0.3681], ["B", "1a", 0.5667, 0.4569, 0.0276]], "relaxed_in": "r²SCAN", "starting_structure": "a calculated one from the Alexandria database"}, "values": {"plasma_frequency_eV": 0.85, "rms_fermi_velocity_1e5_m_per_s": 1.07, "resistivity_times_mean_free_path_1e-16_ohm_m2": 78.3, "lowest_plasma_frequency_eV": 0.59, "highest_plasma_frequency_eV": 1.12, "resistivity_times_mean_free_path_along_best_axis_1e-16_ohm_m2": 48.0, "resistivity_times_mean_free_path_along_worst_axis_1e-16_ohm_m2": 141}, "ground_state": {"method": "r²SCAN", "program": "dft", "energy_above_hull_meV_per_atom": 152, "magnetic_order": "antiferromagnetic"}, "notes_on_the_results": {"notes": ["The plasma frequency is 1.12 eV at 7° from [1−1−1], 0.77 at 3° from [1−11] and 0.59 at 18° from [110], with a root mean square of 0.85. On their own k-mesh, these sums have 0.34 states per eV and atom at the Fermi level.", "The resistivity times λ is 48.0 × 10⁻¹⁶ Ω m² at 9° from [1−1−1], 96.6 at 6° from [1−11] and 141 at 18° from [110], with a harmonic mean of 78.3.", "The remaining notes are on the crystal's structure and ground state.", "The crystal's relaxation began in space group C2/m with 13 atoms in the primitive cell, and didn't keep that symmetry.", "A non-collinear magnetic order, of which none was calculated, is likely to be lower.", "Against the structure on which the magnetic orders were first compared, the lowest one's relaxation strains the crystal by up to 2.1% and shifts atoms by up to 0.32 Å."]}, "run_times": {"this_property": ["r²SCAN single point with band energies, 11 runs (26 atoms, 280 k-points, spin-polarised): from 3.4 min to 6.8 min (both of those: bands at 217 k-points) on 16 vCPUs, summing to 61 min.", "BoltzTraP2, band interpolation and Boltzmann transport, 3 runs (26 atoms, 24 bands): from 5 s (109 irreducible k-points) to 10 s (868 irreducible k-points) on 4 vCPUs (AMD EPYC), summing to 21 s.", "Together these used 16 vCPU-hours."]}}